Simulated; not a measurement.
{"formula": "Sc2RuAl", "space_group": "P4/mmm", "property": "optical response and colour of a metal", "method": {"name": "r²SCAN", "program": "dft", "known_error": "In our tests on 21 metals, its reflectance near 633 nm missed the measured one by 4 percentage points in the median, but by 19 to 28 in copper, TiN and AuAl₂, and in an earlier test by 38 in VN."}, "notes": ["The spectrum is that of independent particles, without local fields or spin–orbit coupling. The free electrons' damping isn't calculated, but taken as 0.1 eV. The transitions between bands are smeared by 0.1 eV, and their lifetimes, which would smooth peaks and dips, are left out.", "A reflectance is a flat surface's at normal incidence, and the colour is that of its mirror reflection in daylight. They and ε are means over polarisations. The film is free-standing and has that mean ε, and the sunlight is AM1.5G. The sphere is far smaller than the wavelength, and a value for a range is a mean over photon energy.", "The lowest plasmon is taken as the first energy at which ε₁ rises through zero with an ε₂ under 2, or under 5 if that zero is sharp. The strongest peak of energy loss can lie far higher. Over 8 eV ε₁ often grazes zero, so the plasmon can be many eV wide, and another zero could have counted. Its energy hasn't been tested against measurement."], "caution": "The crystal's structure or ground state is in some doubt; see the notes after the results.", "structure": {"cell": {"a": 3.294, "c": 6.596}, "sites": [["Sc", "2g", 0, 0, 0.2272], ["Ru", "1c", 0.5, 0.5, 0], ["Al", "1d", 0.5, 0.5, 0.5]], "relaxed_in": "r²SCAN", "starting_structure": "a calculated one from the Open Quantum Materials Database"}, "values": {"unscreened_plasma_energy_of_free_electrons_eV": 4.6, "least_unscreened_plasma_energy_over_polarisations_eV": 4.27, "polarisation_of_plasmon_and_onset": "along c", "lowest_plasmon_eV": 13.39, "interband_onset_eV": null, "reflectance_percent": {"450 nm": 50, "550 nm": 51, "633 nm": 53, "650 nm": 52}, "permittivity_at_633_nm": {"ε1": 9.2, "ε2": 25}, "interband_ε2": {"0.5 eV": 17, "0.75 eV": 17, "1 eV": 17, "1.25 eV": 18, "1.5 eV": 16, "2 eV": 25, "3 eV": 16, "5 eV": 9.4}, "colour_CIELAB": {"L*": 77, "a*": 0, "b*": 1, "C*": 1}, "sunlight_absorbed_by_an_opaque_piece_percent": 47, "daylight_through_a_10_nm_film_percent": 20, "width_of_hyperbolic_range_eV": 0.0, "absorption_of_a_small_sphere_in_water_um2_per_um3": {"400 to 700 nm": 12, "700 to 1350 nm": 5.9}, "mean_interband_ε2_from_800_to_2500_nm": 18}, "ground_state": {"method": "r²SCAN", "program": "dft", "energy_above_hull_meV_per_atom": 0, "magnetic_order": "none"}, "notes_on_the_results": {"notes": ["The free electrons' plasma energy is 4.60 eV (4.3 across c and 5.2 along c). The plasmon is given for light polarised along c, where the crystal conducts best. That polarisation's ε₁ first rises through zero at 1.17 eV, but with an ε₂ of 5.7 that is too damped to count as a plasmon. The lowest zero that is sharp, or has little loss, is the plasmon at 13.39 eV.", "Up to 8 eV, the mean ε₂ of the transitions between bands has local peaks of 24 at 0.6 eV, 20 at 1.2 eV, 25 at 2.0 eV and 19 at 4.1 eV. For light polarised along c, the ε₂ of the transitions between bands is already over 1 at 0.3 eV, the lowest energy that is looked at, so no onset is given. A clear window, in which it stays under 1 just above the plasmon, is looked for only where the plasmon lies under 5 eV.", "Between 0.5 and 5 eV, a small sphere of it in water absorbs with its most prominent peak at 1.12 eV, where its cross-section for each volume is 9.0 μm² per μm³ and ε is −2.6 + 5.8i for the polarisation that absorbs most. By 5 eV that cross-section has risen further, to 55. The sphere's plasmon needs ε₁ near −3.5 and a small ε₂.", "From 0.84 eV to 1.16 eV, ε₁ is negative for one polarisation and positive for another, and that is the widest of several such stretches. But to count as hyperbolic it has to be larger in size than ε₂ in both, and no such range is 0.05 eV wide. Within that stretch it comes nearest at 0.99 eV, where ε is 12 + 24i across c and −11 + 7.0i along c.", "The remaining notes are on the crystal's structure and ground state.", "Learned potentials relaxed some other structures of this formula and put them higher, and DFT didn't calculate them, so one may still be lower."]}, "run_times": {"this_property": ["r²SCAN single point with independent-particle optics (4 atoms, 800 k-points, 37 empty bands, k·p interpolation between the k-points): 8.2 min on 4 vCPUs (AMD EPYC)."]}}